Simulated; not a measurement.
{"material": "amorphous Ti₃₈Zr₃₃Nb₂₉ oxide", "nominal_atomic_percent": {"Nb": 9.22, "O": 68.2, "Ti": 12.08, "Zr": 10.49}, "how_its_cells_were_made": "The learned potential PET-MAD-S 1.6 cooled 6 melts of about 100 atoms (starting temperature 3500 to 4200 K) at 78 to 93 K/ps, with its pressure corrected to DFT's, to 45% of their starting temperature, and then to 300 K in a few ps. VASP, in r²SCAN+rVV10 without spin, then relaxed each glass's atoms and volume at 0 K. Springs kept the hot anions from pairing. So fast a quench leaves more disorder than a real glass has, and the composition may really crystallise or unmix.", "cells": 6, "density": {"method": "The volume that VASP's r²SCAN+rVV10 gave after the learned potential's quench.", "known_error": "It was 4% from the measured density (root mean square) in 45 oxide glasses and dense films.", "g_per_cm3": 4.69}, "thermal_conductivity": {"method": "Calculated by the harmonic theory of Allen and Feldman, in r²SCAN+rVV10 without spin, by our plane-wave PAW DFT code. That relaxed each cell's atoms again at its volume, to 0.003 eV/Å, and found its force constants by perturbation theory, at 500 eV and Γ. They were interpolated to 4×4×4 wavevectors, with the long-ranged forces of the Born charges. A mode's diffusivity sums its couplings to the others by the heat flux, and we gave that sum's delta function a Gaussian's standard deviation of 1.1 to 1.2 meV, which is four spacings of the lower half of the modes. The modes have Bose–Einstein statistics, and the structure is frozen at every temperature. Anharmonicity, the long free paths of sound waves, any electrons' heat and a film's interfaces are left out.", "known_error": "It usually reads low, and it failed its check on films. For about 55 bulk oxide glasses at room temperature, it gave a median 0.8 of the measured value, and 0.65 to 1.1 for eight in ten. About a quarter of those were measured as diffusivities, which we multiplied by our own heat capacities. For 19 oxide and nitride films the median was 0.8 too, but that range was 0.5 to 1.6, and it predicted the changes between one laboratory's films no better than assuming none. In–Zn and In–Ga–Zn oxides read 0.45 to 0.75, and no oxide of Hf or Zr could be checked. Other temperatures are nearly unchecked, and the cold values can be much lower still, as Si₃N₄'s was at 100 K.", "numerical_tests": "In tests on three to fourteen oxide cells each, other k-points, a higher cutoff or HSE06 moved the value at 300 K by under 2%. Twice the atoms moved Al₂O₃'s by 2%, and SiO₂'s by −1 ± 8%. VASP's force constants, with our own sum, agreed within 3% in two cells.", "cautions": ["Some of these results are doubtful; see the notes after them."], "at_300_k_w_per_m_k": 1.02, "its_standard_error_over_the_cells": 0.02, "by_cell_at_300_k_w_per_m_k": {"1": 0.969, "2": 1.1, "3": 0.988, "4": 0.986, "5": 1.08, "6": 0.972}, "thermal_diffusivity_at_300_k_mm2_per_s": 0.41, "by_temperature_w_per_m_k": {"100 K": 0.473, "150 K": 0.679, "200 K": 0.829, "250 K": 0.938, "300 K": 1.02, "400 K": 1.12, "500 K": 1.17, "600 K": 1.21}, "notes_on_the_results": {"cautions": ["In cells 3 and 6, some interpolated modes away from Γ are imaginary, and are left out."]}}, "minimum_thermal_conductivity": {"method": "Cahill and Pohl's formula, for comparison, with the speeds of sound from Voigt's averages of VASP's r²SCAN+rVV10 elastic constants. For those a learned potential proposed how the ions follow a strain.", "known_error": "For about 75 oxides and nitrides, the value at 300 K was a median 1.0 times the measured one, and 0.7 to 1.6 for eight in ten. Such cells' Young's moduli average about a fifth under the measured ones, so the speeds are probably a tenth low.", "longitudinal_and_transverse_speeds_km_per_s": [5.88, 3.08], "at_300_k_w_per_m_k": 1.1, "at_high_temperature_w_per_m_k": 1.3}, "thermodynamics": {"method": "Our harmonic sums over the same r²SCAN+rVV10 modes of our DFT code, at constant volume.", "known_error": "They weren't checked against measurements. They leave out anharmonicity, expansion, the glass transition and the configurational entropy.", "heat_capacity_j_per_g_k": {"100 K": 0.199, "150 K": 0.316, "200 K": 0.408, "250 K": 0.477, "300 K": 0.528, "400 K": 0.594, "500 K": 0.631, "600 K": 0.654}, "vibrational_entropy_at_300_k_j_per_k_and_mole_of_atoms": 18.1, "zero_point_energy_mev_per_atom": 72.2}, "vibrations": {"method": "Our sums over the same harmonic r²SCAN+rVV10 modes and Allen–Feldman diffusivities of our DFT code, with the cells pooled. A participation ratio is 1 where all atoms share a mode's energy equally.", "known_error": "They weren't checked against measurements. In four cells of various glasses, VASP's wavenumbers agreed within about 5 cm⁻¹ (root mean square). So small a cell describes the lowest band poorly, and overstates a localised mode's participation ratio.", "columns": ["per cent of the modes", "their mean diffusivity in mm²/s", "per cent of the conductivity at 300 K", "their mean participation ratio at Γ", "per cent of the infrared intensity at Γ, by the Born charges of every cell"], "by_wavenumber_per_cm": {"0 to 50": [1.0, 1.359, 4.6, 0.23, 0.1], "50 to 100": [5.1, 0.657, 11.0, 0.3, 0.8], "100 to 150": [7.8, 0.514, 12.8, 0.35, 1.8], "150 to 200": [8.8, 0.454, 12.5, 0.41, 3.1], "200 to 250": [9.2, 0.424, 11.7, 0.45, 6.1], "250 to 300": [8.8, 0.392, 9.9, 0.46, 7.6], "300 to 350": [8.3, 0.361, 8.2, 0.47, 10.1], "350 to 400": [7.7, 0.329, 6.5, 0.44, 10.2], "400 to 450": [7.4, 0.309, 5.4, 0.4, 11.0], "450 to 500": [6.6, 0.29, 4.2, 0.36, 10.1], "500 to 550": [5.9, 0.278, 3.3, 0.33, 9.7], "550 to 600": [5.2, 0.289, 2.7, 0.3, 7.9], "600 to 650": [4.4, 0.306, 2.2, 0.29, 7.2], "650 to 700": [3.1, 0.293, 1.4, 0.27, 4.7], "700 to 750": [2.6, 0.348, 1.2, 0.3, 3.3], "750 to 800": [2.6, 0.339, 1.0, 0.28, 1.9], "800 to 850": [2.3, 0.314, 0.7, 0.19, 2.2], "850 to 900": [1.9, 0.31, 0.5, 0.13, 1.4], "900 to 950": [1.3, 0.23, 0.2, 0.09, 0.9], "950 to 1000": [0.1, 0.053, 0.0, 0.04, 0.0]}}, "dielectric_response": {"method": "Perturbation theory in r²SCAN+rVV10 by our DFT code, on a shifted 2×2×2 mesh, with the ions' part from the harmonic modes at Γ. One soft mode can dominate that part in a cell, so these are medians over every cell.", "known_error": "These weren't themselves checked against measurements. In 356 oxide cells both constants were a median 2% above those of a method in VASP, whose static constant erred by about 25% against measured oxides. That one was 1.6 to 1.8 times too high for five of nine films with much La or Zr, and only 0.4 to 0.6 of the four highest measured constants, those of Nb₂O₅, SrTa₂O₆, LaLuO₃ and a bismuth borate.", "electronic_dielectric_constant": 4.94, "static_dielectric_constant": 27.2, "mean_born_charges_e": {"Nb": 6.16, "O": -2.57, "Ti": 5.12, "Zr": 5.52}}, "run_times": ["r²SCAN+rVV10 relaxation, perturbation theory with a field and Allen–Feldman sums in our DFT code, 6 runs (97 to 104 atoms): 483 to 717 s each on 16 vCPUs (AMD EPYC, Intel Xeon)."]}